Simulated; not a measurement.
{"title": "A matched pair for the selective deposition of Al: AlH₃(NMe₃), with aniline as the inhibitor, on Cu(111) and on SiO₂", "precursor": "AlH₃(NMe₃) [trihydrido(trimethylamine)aluminium]", "inhibitor": "aniline", "co-reactant": "H₂ [hydrogen]", "series": ["Selective deposition: each precursor, after aniline, on two surfaces. The first is bare Cu(111), and the second is amorphous SiO₂ with 4.1 OH per nm²"], "method": "Plane-wave PAW DFT, on periodic slabs. Learned potentials quenched any glass and proposed the poses and paths, and r²SCAN+rVV10 refined the lowest, so it gives the structures, bond lengths and charges. The other functionals' energies are single points on those structures, with hybrids only where the slab has a gap. A lower pose or path may exist, and only a few sorts of first reaction were searched. On a layer those were up to three sorts at what is left of the surface, and one attack on the inhibitor.", "known_errors": "Such calculations failed our test of whether they predict a measured selectivity. A kinetic rule, which we fixed beforehand, turned their energies into a call of growth on one surface, on the other, or with no selectivity. It was right for 22 of 50 published cases (44%), where always saying “no selectivity” is right for 25. Of the 25 selective cases it got 6 and had 3 backwards, and it called 9 of the other 25 selective. Where all the functionals agreed it was right for 19 of 38. On 24 further cases it got 11, as does that same guess. This tests the slabs, the energies and that rule together, and says nothing of any one energy's accuracy. The simpler comparisons of rates that are given here weren't tested themselves, and neither they nor the methods' agreement should be read as a forecast of whether or where a film grows. Each surface is one small, ideal patch, which is taken to stay as it is. A rate is that of the most reactive site that was found, however scarce, so a face with few such sites can seem as reactive as one with many. Steps, grain boundaries, dirt, later reactions, the precursor's decomposition in the gas and the growth of nuclei are left out, so a ratio of first steps' rates isn't a film's selectivity. This method's transition states missed our check against measurements: r²SCAN+rVV10 put 18 of 19, mostly of small molecules on silicon and metals, lower against the gas than experiments do, and was off by 0.38 eV on average (76% of their mean size, or 3.7 decades in a rate at 250 °C), and rev-vdW-DF2 by 0.30 eV (59%). A second check judged r²SCAN+rVV10's mean errors by pass marks that we fixed beforehand. Its measurements are mostly of small molecules, and its desorptions mostly of weakly bound ones, near 200 K. The 55 free-energy barriers to desorption from metals were 22% off, mostly too high, which passes, but is no better than guessing one value for all (rev-vdW-DF2 was 30% off, mostly too low, and misses). Without Au and Ag r²SCAN+rVV10's error is 32%, which would miss. The 31 on bare oxides and graphite were 18% off, which passes (rev-vdW-DF2 was 29% off, and misses). The 20 prefactors of desorption were 1.5 decades off, mostly too high, which only just passes, but is no better than guessing one value for all. The 16 free-energy barriers to a first reaction on metals were 26% off, mostly too low, which misses (rev-vdW-DF2 was 26% off, mostly too low, and misses). The 14 free-energy barriers to a layer's decomposition on metals were 51% off, mostly too high, which misses, and is no better than guessing one value for all (rev-vdW-DF2 was 50% off, and misses). The worst was four times too high, in a perfect layer that left its fragments no free site, and 3 more layers gave no value. The 10 chances that a precursor reacts at a collision were 4.2 decades off, too high in 8, which misses, and is no better than guessing one value for all (rev-vdW-DF2 was 4.0 decades off, too high in 8, and misses). About half of those references are our estimates from the dose that saturates a face, whereas the calculation is for its best site. The 12 chances that H₂ or CH₄ reacts at a collision with a metal were 1.6 decades off, too high in 12, which passes (rev-vdW-DF2 was 1.0 decades off, too high in 10, and passes). The 43 full layers' densities were 27% off, which misses. On metals the outcome was right for 42 of 43 molecules that react on heating, and 18 of 27 that leave whole, which misses. Another 5 of its slowest cases hadn't ended. No rate was checked for a precursor of Mo, Ru or Hf, on a native oxide, or for any precursor on a layer. The SiO₂ slab isn't in its lowest form. The values here count from the slab as it was prepared, unless they say otherwise.", "definitions": "Energies are electronic ones, in eV, with no zero-point term. A binding energy, a top and a reaction energy count from the surface and the molecule apart, and are negative where they lie lower. A reaction's top is its highest saddle, or what stands in for one, and its products may lie higher still. Its barrier is that top above the whole molecule's bound state, as it's given. No barrier was searched between that state and the gas or a path's start, so the desorption barrier is taken as the binding's size. A reaction's values are those of the site where its path was followed, and its product may lie lower at another. A table of the fastest reaction's rates takes each method's own fastest at each temperature. But on a layer each reaction's way in from the gas was followed too, and gives the top where it's the harder step. A layer's loss counts from the intact layer, with any co-reactant apart. It's that of one of the better-held molecules, so a weaker one may go sooner, and the last ones later. A method that has no value for it is given r²SCAN+rVV10's in the fates. Those and the uptakes are a freshly dosed layer's, before any co-reactant. A star marks what is bound to the surface, and ·H a molecule or ligand that has taken up a hydrogen.", "rates": {"about": "Rates are by transition-state theory, from each named method's energies on r²SCAN+rVV10's structures, with a value for each temperature. The spread is the range of the methods' logarithms. rev-vdW-DF2 and optB88-vdW are close kin, so their agreement shows little. Gases are ideal, with their translation, rigid rotation, symmetry number and spin. Calculated vibrations are r²SCAN+rVV10's harmonic ones, of the whole molecule and of the surface's light atoms that it engages. A small imaginary one counts as real, and any under 50 cm⁻¹ is raised to that. Estimated vibrations come from a rule of ours, which turns a gas's rigid motions into soft vibrations and is fitted to calculated ones, so their prefactors are only typical ones. On 919 calculated states, most of them outside that fit, it misses the free energy's thermal part by 12% on average (about 13-fold in a rate at 280 °C), and by far more with bulky ligands, so it's shifted to match a like calculated state where there is one. For a bulky precursor that is bonded or reacting on an insulator's layer, that shift instead comes from fits of ours to how tightly its structure is held, made on about 4,000 calculated states. With each face left out in turn, they miss those states' thermal part by 5% on average (about threefold in a rate at 250 °C). They're less sure in the most crowded states, and at a top that is no saddle. On a conductor's layer the same fits are used, and are less sure, since they were made on insulators. They're corrected there by half of their mean miss on the clean face, for that precursor or else for others. Every site is taken to cover 0.2 nm², to match the calculated one, to ignore its neighbours and to trap each molecule that strikes it while it's empty. Desorption follows from that by detailed balance. “At once” marks a constant over kT/h, about 10¹³ s⁻¹, where this theory fails and no spread is given. A reaction's rate is how fast an unreacted site is converted for good, if that were its only reaction. A product can fall back until its by-product leaves, or until a further step uses it up, which is assumed to take a second. Only the time that a site spends unreacted is counted, so a rate can exceed that step's. A reaction with no barrier, whose product lies below the bound molecule, is taken straight from the gas, with no wait as that molecule, so its rate is an upper limit. A layer's group that leaves as a molecule counts as lost only once it's in the gas. An H atom that splits off an arriving molecule on a metal is assumed not to return. The rate includes the wait for a molecule, so it can't exceed the collisions, and methods that all reach that limit may still differ on the barrier. Tunnelling, other conformers and a weakly bound molecule's free gliding are left out, so the spread isn't the whole error. These are single steps on an ideal face, and not rates of growth.", "celsius": [150, 250, 350], "pressures_Pa": {"precursor": 10, "inhibitor": 100, "co-reactant": 100}}, "surfaces": {"Cu(111)": {"is": "bare Cu(111)", "work_function_eV": {"r²SCAN+rVV10": 4.93}}, "SiO₂": {"is": "amorphous SiO₂ with 4.1 OH per nm²", "note": "This is one patch of 1.5 nm² of one glass, whose sites differ from each other and from other patches'. It has strained small rings, and hollows about 5 Å deep.", "slab's_band_edges_from_the_vacuum_eV": {"r²SCAN+rVV10": {"highest_filled": -8.15, "lowest_empty": -1.93}, "HSE06-D3(BJ)": {"highest_filled": -9.09, "lowest_empty": -1.75}}}}, "precursor_on_the_clean_surfaces": {"Cu(111)": {"cell": "0.88 nm², 64 atoms before the gas, 4×4 k-points and 510 eV", "whole_molecule": {"held_by": "3 bonds between its Al and the face's Cu and 2 bonds between its H and the face's Cu", "shortest_distances_Å": {"its Al to the face's Cu": 2.46, "its H to the face's Cu": 1.6}, "its_most_stretched_bond": "Al–H, by 11%", "bader_charge_of_the_bound_molecule_e": 0.36, "binding_energy_eV": {"r²SCAN+rVV10": -1.93, "rev-vdW-DF2": -1.48, "optB88-vdW": -1.42, "spread": "0.51 eV (26%)"}, "vibrations": "calculated", "desorption": {"log10_prefactor_per_second_at_250_C": 17.0, "log10_rate_constant_per_second": {"r²SCAN+rVV10": [-5.1, -0.8, 2.0], "rev-vdW-DF2": [0.4, 3.6, 5.7], "optB88-vdW": [1.0, 4.1, 6.2], "spread": [6.1, 4.9, 4.2]}}}, "fastest_reaction_by_r²SCAN+rVV10_at_250_C": {"equation": "AlH₃(NMe₃) → AlH₂(NMe₃)* + H*", "doubts": ["Some of these results are doubtful; see the notes after them."], "sort": "scission of its Al–H bond", "bader_charge_of_the_gas's_atoms_at_its_end_e": 0.43, "reaction_energy_eV": {"r²SCAN+rVV10": -2.16, "rev-vdW-DF2": -1.67, "optB88-vdW": -1.59, "spread": "0.57 eV (26%)"}, "vibrations": "calculated", "notes_on_the_results": {"doubts": ["No barrier was found on the path to its product, so its rate is an upper limit.", "Its reaction energy is that of a lower form of the product, to which no way was calculated."]}}, "other_reactions": [{"equation": "AlH₃(NMe₃) → AlH₃* + NMe₃*", "doubts": ["Some of these results are doubtful; see the notes after them."], "r²SCAN+rVV10": {"reaction_energy_eV": -1.72}, "notes_on_the_results": {"doubts": ["At 250 °C its product mostly falls back.", "Its saddle is very loose, or another motion's.", "Its reaction energy is that of a lower form of the product, to which no way was calculated."]}}]}, "SiO₂": {"cell": "1.45 nm², 101 atoms before the gas, 1×1 k-points and 540 eV", "whole_molecule": {"held_by": "2 dihydrogen bonds between its H and the face's H", "shortest_distances_Å": {"its H to the face's H": 1.48}, "bader_charge_of_the_bound_molecule_e": 0.13, "binding_energy_eV": {"r²SCAN+rVV10": -1.17, "rev-vdW-DF2": -1.14, "optB88-vdW": -1.37, "HSE06-D3(BJ)": -1.29, "ωB97M-V": -1.14, "spread": "0.23 eV (20%)"}, "vibrations": "calculated", "desorption": {"log10_prefactor_per_second_at_250_C": 16.8, "log10_rate_constant_per_second": {"r²SCAN+rVV10": [4.4, 6.8, 8.4], "rev-vdW-DF2": [4.8, 7.1, 8.6], "optB88-vdW": [2.0, 4.9, 6.8], "HSE06-D3(BJ)": [3.0, 5.7, 7.4], "ωB97M-V": [4.8, 7.1, 8.6], "spread": [2.8, 2.2, 1.8]}}}, "fastest_reaction_by_r²SCAN+rVV10_at_250_C": {"equation": "O–H* + AlH₃(NMe₃) → O–AlH₂(NMe₃)* + H₂", "sort": "exchange of its H with the face's O–H", "lengths_at_its_top_Å": {"O–H, parting": 1.19, "Al–H, parting": 1.77, "H–H, forming": 1.06, "Al–O, forming": 2.05}, "reaction_energy_with_the_by_product_in_the_gas_eV": {"r²SCAN+rVV10": -2.27, "rev-vdW-DF2": -2.23, "optB88-vdW": -2.45, "HSE06-D3(BJ)": -2.25, "ωB97M-V": -2.21, "spread": "0.24 eV (11%)"}, "desorption_barrier_of_the_by_product_eV": {"r²SCAN+rVV10": 0.07, "rev-vdW-DF2": 0.07, "optB88-vdW": 0.1, "HSE06-D3(BJ)": 0.09, "ωB97M-V": 0.08, "spread": "0.03 eV"}, "vibrations": "calculated", "log10_prefactor_per_second_at_250_C": 11.8}, "other_reactions": [{"equation": "AlH₃(NMe₃) → AlH₃* + NMe₃", "doubts": ["Some of these results are doubtful; see the notes after them."], "r²SCAN+rVV10": {"reaction_energy_with_the_by_product_in_the_gas_eV": 0.27}, "notes_on_the_results": {"doubts": ["Its saddle is very loose, or another motion's."]}}]}}, "inhibitor_on_the_clean_surfaces": {"Cu(111)": {"cell": "0.88 nm², 64 atoms before the gas, 4×4 k-points and 510 eV", "whole_molecule": {"held_by": "1 bond between its N and the face's Cu", "shortest_distances_Å": {"its N to the face's Cu": 2.21}, "bader_charge_of_the_bound_molecule_e": 0.06, "binding_energy_eV": {"r²SCAN+rVV10": -1.18, "rev-vdW-DF2": -0.86, "optB88-vdW": -0.96, "spread": "0.32 eV (27%)"}, "vibrations": "calculated", "desorption": {"log10_prefactor_per_second_at_250_C": 17.2, "log10_rate_constant_per_second": {"r²SCAN+rVV10": [4.3, 6.8, 8.4], "rev-vdW-DF2": [8.1, 9.8, 11.0], "optB88-vdW": [6.9, 8.9, 10.2], "spread": [3.8, 3.0, 2.6]}}}, "fastest_reaction_by_r²SCAN+rVV10_at_250_C": {"equation": "aniline → NHPh* + H*, by N–H scission", "doubts": ["Some of these results are doubtful; see the notes after them."], "sort": "scission of its N–H bond", "lengths_at_its_top_Å": {"N–H, parting": 1.62}, "bader_charge_of_the_gas's_atoms_at_its_end_e": -0.78, "reaction_energy_eV": {"r²SCAN+rVV10": -0.78, "rev-vdW-DF2": -0.26, "optB88-vdW": -0.29, "spread": "0.52 eV (67%)"}, "vibrations": "calculated", "log10_prefactor_per_second_at_250_C": 12.5, "notes_on_the_results": {"doubts": ["By r²SCAN+rVV10 at 250 °C its H could return within a second, so its rate holds only if that H is carried off.", "Its reaction energy is that of a lower form of the product, to which no way was calculated."]}}, "other_reactions": [{"equation": "aniline → C₆H₆N* + H*, by C–H scission", "r²SCAN+rVV10": {"reaction_energy_eV": -0.48}}]}, "SiO₂": {"cell": "1.45 nm², 101 atoms before the gas, 1×1 k-points and 540 eV", "whole_molecule": {"held_by": "1 hydrogen bond between its N and the face's H", "shortest_distances_Å": {"its N to the face's H": 1.73}, "bader_charge_of_the_bound_molecule_e": 0.11, "binding_energy_eV": {"r²SCAN+rVV10": -1.13, "rev-vdW-DF2": -1.03, "optB88-vdW": -1.3, "HSE06-D3(BJ)": -1.16, "ωB97M-V": -1.17, "spread": "0.27 eV (24%)"}, "vibrations": "calculated", "desorption": {"log10_prefactor_per_second_at_250_C": 17.4, "log10_rate_constant_per_second": {"r²SCAN+rVV10": [5.1, 7.5, 9.0], "rev-vdW-DF2": [6.3, 8.5, 9.9], "optB88-vdW": [3.1, 5.8, 7.7], "HSE06-D3(BJ)": [4.7, 7.2, 8.8], "ωB97M-V": [4.7, 7.1, 8.7], "spread": [3.2, 2.7, 2.2]}}}, "fastest_reaction_by_r²SCAN+rVV10_at_250_C": {"equation": "OH* + aniline → NHPh* + H₂O", "doubts": ["Some of these results are doubtful; see the notes after them."], "sort": "condensation of its N–H with the face's O–H group", "lengths_at_its_top_Å": {"N–H, parting": 1.34, "O–H, parting": 1.34, "Si–N, forming": 1.85, "H–O, forming": 1.18}, "desorption_barrier_of_the_by_product_eV": {"r²SCAN+rVV10": 0.5, "rev-vdW-DF2": 0.38, "optB88-vdW": 0.46, "HSE06-D3(BJ)": 0.39, "ωB97M-V": 0.47, "spread": "0.12 eV (24%)"}, "vibrations": "calculated", "log10_prefactor_per_second_at_250_C": 11.8, "notes_on_the_results": {"doubts": ["An approximate top stands in for its transition state, so its rate is rough.", "Its top is a saddle that a separate search of ours found, and wasn't converged again here."]}}, "other_reactions": [{"equation": "aniline → NHPh* + H*, by N–H scission, opening one of the face's Si–O bonds", "r²SCAN+rVV10": {"reaction_energy_eV": -0.46}, "notes_on_the_results": {"doubts": ["At 250 °C its product mostly falls back."]}}]}}, "inhibitor_layers": {"Cu(111)": {"form": "a layer of C₆H₆N from aniline, held by N–Cu bonds (aniline → C₆H₆N* + ½ H₂)", "height_Å": 6.4, "bonds_to_the_face": {"N–Cu": {"for_each_molecule": 2.0, "mean_Å": 2.04}}, "share_of_the_face_hidden_from_above": 1.0, "widest_opening_from_above_Å": 0.1, "widest_opening_with_one_missing_Å": 1.8, "energy_of_adding_the_first_eV": {"r²SCAN+rVV10": -0.46, "rev-vdW-DF2": -0.1, "optB88-vdW": -0.18, "spread": "0.36 eV (78%)"}, "notes_on_the_results": {"doubts": ["At 200 °C, with the inhibitor at 100 Pa and what it gives off at 0.1 Pa, this layer's free energy is about 1.2 eV a cell above that of the clean face, by r²SCAN+rVV10 and a lone molecule's thermal terms. So it would fill only with more of the inhibitor, or less of that gas."]}}, "SiO₂": {"form": "a layer of C₆H₆N from aniline, held by N–Si bonds, in place of some of the face's OH (aniline + OH* → C₆H₆N* + H₂O)", "molecules_in_the_cell": 5, "molecules_per_nm2": 3.4, "height_Å": 3.9, "bonds_to_the_face": {"N–Si": {"mean_Å": 1.7}}, "hydrogen_bonds": {"the face's O–H to its N": {"for_each_molecule": 0.2, "mean_Å": 1.78}, "its N–H to the face's O": {"for_each_molecule": 0.2, "mean_Å": 2.17}}, "share_of_the_face_hidden_from_above": 0.81, "widest_opening_from_above_Å": 3.2, "widest_opening_with_one_missing_Å": 4.3, "energy_of_adding_the_first_eV": {"r²SCAN+rVV10": 0.11, "rev-vdW-DF2": 0.12, "optB88-vdW": -0.07, "HSE06-D3(BJ)": -0.05, "ωB97M-V": 0.0, "spread": "0.19 eV (173%)"}, "notes_on_the_results": {"doubts": ["By r²SCAN+rVV10 this form wouldn't be taken up in 100 s at 100 Pa and then stay for a second, between 100 and 300 °C, so the layer may not form.", "At 200 °C, with the inhibitor at 100 Pa and what it gives off at 0.1 Pa, this layer's free energy is about 0.4 eV a cell above that of a layer of 1 molecule, by r²SCAN+rVV10 and a lone molecule's thermal terms. So it would fill only with more of the inhibitor, or less of that gas."]}}}, "precursor_on_a_full_layer": {"Cu(111)": {"note": "These take the layer as given, though r²SCAN+rVV10 doesn't show it to stay at 350 °C.", "cell": "1.48 nm², with 212 atoms in the slab and its layer, 2×2 k-points and a cutoff of 510 eV", "whole_molecule": {"held_by": "no bond or hydrogen bond, going by distances", "shortest_distances_Å": {"its H to an inhibitor's H": 2.32}, "height_of_its_Al_above_the_undisturbed_layer's_highest_heavy_atom_Å": 3.7, "bader_charge_of_the_bound_molecule_e": 0.01, "binding_energy_eV": {"r²SCAN+rVV10": -0.3, "rev-vdW-DF2": -0.31, "optB88-vdW": -0.44, "spread": "0.14 eV (47%)"}, "vibrations": "estimated", "desorption": {"log10_rate_constant_per_second": {"r²SCAN+rVV10": ["at once", "at once", "at once"], "rev-vdW-DF2": ["at once", "at once", "at once"], "optB88-vdW": [12.5, "at once", "at once"]}}}}, "SiO₂": "It wasn't calculated, since this layer isn't shown to stay at any of these temperatures, by any of the methods."}, "precursor_on_a_layer_with_one_molecule_missing": {"Cu(111)": {"note": "These take the layer as given, though r²SCAN+rVV10 doesn't show it to stay at 350 °C.", "cell": "1.48 nm², with 199 atoms in the slab and its layer, 2×2 k-points and a cutoff of 510 eV", "whole_molecule": {"held_by": "no bond or hydrogen bond, going by distances", "shortest_distances_Å": {"its H to an inhibitor's C": 2.63}, "height_of_its_Al_above_the_undisturbed_layer's_highest_heavy_atom_Å": 3.6, "bader_charge_of_the_bound_molecule_e": 0.0, "binding_energy_eV": {"r²SCAN+rVV10": -0.38, "rev-vdW-DF2": -0.34, "optB88-vdW": -0.51, "spread": "0.17 eV (45%)"}, "vibrations": "estimated", "desorption": {"log10_rate_constant_per_second": {"r²SCAN+rVV10": ["at once", "at once", "at once"], "rev-vdW-DF2": ["at once", "at once", "at once"], "optB88-vdW": [11.6, 12.6, "at once"]}}}, "fastest_reaction_by_r²SCAN+rVV10_at_250_C": {"doubts": ["Its top is a structure with the whole precursor held where its way in between the inhibitors was hardest in the learned potential.", "Some of these results are doubtful; see the notes after them."], "sort": "scission of its Al–H bond", "vibrations": "estimated", "log10_prefactor_per_second_at_250_C": 11.4, "notes_on_the_results": {"doubts": ["A constrained structure stands in for its transition state, so its rate is rough. By r²SCAN+rVV10 at 250 °C its H could return within a second, so its rate holds only if that H is carried off.", "Other bonds changed too, or an inhibitor was pushed up, and the energies include that."]}}, "other_reactions": [{"doubts": ["Some of these results are doubtful; see the notes after them."], "r²SCAN+rVV10": {"reaction_energy_with_the_by_product_in_the_gas_eV": -0.77}, "notes_on_the_results": {"doubts": ["Its top is a constrained structure, and no saddle.", "Its top is a structure with the whole precursor held where its way in between the inhibitors was hardest in the learned potential. That top, and so the barrier, are those of getting in between the inhibitors, and not of the change in bonds.", "The surface without what leaves was built afresh from the undisturbed layer, which gave a lower form than the search's own. No path to that form was searched.", "Other bonds changed too, or an inhibitor was pushed up, and the energies include that."]}}]}, "SiO₂": "It wasn't calculated, since this layer isn't shown to stay at any of these temperatures, by any of the methods."}, "comparison": {"about": "These are calculated steps on ideal slabs, and no forecast of whether or where a film grows, even where the methods agree. A rule that we built on such steps called 22 of 50 published cases of selective deposition rightly (44%), where always saying “no selectivity” gets 25. What follows comes from the same states as the rates above. The precursor's uptake is how often an empty site gains it for at least a second. Where the bound molecule stays that long, every collision is assumed to count, less any that a calculated saddle before that state turns back. Otherwise it's the collisions times the chance of its likeliest reaction that leaves its central atom there. It has a range where a product can fall back or carry that atom off, or where the whole molecule, if it ignored its neighbours, would fill most sites but leaves within a second, as the further step that uses that state up takes a second or no time. Where r²SCAN+rVV10 has a by-product leave within that second, its calculated exit is the further step, and gives no range. By our own criterion the inhibitor stays where a lone molecule takes the layer's form within 100 s at 100 Pa, and then can't return to the gas within a second. A form that loses an H to a metal, or an acidic one to a bare metallic nitride's N or a metal's adsorbed O (whose hop to the metal is assumed), stays instead unless it's over 0.2 eV uphill in free energy, with that H adsorbed or gone as H₂ at 0.1 Pa, and always where we lack the H's energy. The layer is then taken to be complete, unless heat removes one of its molecules, or takes one over the top of a scission on a metal (other than a β hydrogen's), within a second, which may only thin it, and the precursor then has no rate. Nor has it where a form that wouldn't last crosses such a top, or loses one of two fragments other than H, sooner than it returns to the gas. Otherwise, where no form stays the surface is taken to be clean, though a few molecules may still break there, and where only another form does, whose layer wasn't calculated, the precursor has no rate. A layer is full by our own cut-off on what a further molecule gains, and a missing molecule's site is as it was before the inhibitor came. Further bonds, cross-links and reactions of a molecule's leftover ligands are left out, and only a few sorts of loss were searched. A form that has given off a by-product is assumed not to return, though on a hydroxylated oxide it might, by taking a neighbouring OH's proton.", "the_inhibitor's_fate": {"Cu(111)": {"note": "These leave out its decomposition, which has no calculated rate.", "r²SCAN+rVV10": ["stays but may not fill its layer", "stays only if its by-product can't return", "doesn't stay"], "rev-vdW-DF2": ["doesn't stay", "doesn't stay", "doesn't stay"], "optB88-vdW": ["doesn't stay", "doesn't stay", "doesn't stay"]}, "SiO₂": {"r²SCAN+rVV10": ["reacts too slowly to stay", "reacts too slowly to stay", "reacts too slowly to stay"], "rev-vdW-DF2": ["reacts too slowly to stay", "reacts too slowly to stay", "reacts too slowly to stay"], "optB88-vdW": ["reacts too slowly to stay", "reacts too slowly to stay", "reacts too slowly to stay"], "HSE06-D3(BJ)": ["reacts too slowly to stay", "reacts too slowly to stay", "reacts too slowly to stay"], "ωB97M-V": ["reacts too slowly to stay", "reacts too slowly to stay", "reacts too slowly to stay"]}}, "log10_of_the_precursor's_uptake_on_Cu(111)_over_that_on_SiO₂": {"without the inhibitor": {"r²SCAN+rVV10": [0.0, 0.0, 0.1], "rev-vdW-DF2": [0.0, 0.0, 0.2], "optB88-vdW": [0.0, 0.0, 0.0], "spread": [0.0, 0.0, 0.2]}}, "at_250_C": {"the inhibitor": "By r²SCAN+rVV10, on Cu(111) the inhibitor stays only if its by-product can't return, and on SiO₂ it reacts too slowly to stay. On Cu(111) the layer's form lasts only if the H that it loses is carried off. On Cu(111) the full layer's free energy is about 1.7 eV a cell above that of the clean face, with its by-product at 0.1 Pa, so it may not fill. On Cu(111) no rate is given for the layer's loss by heat or H₂. On SiO₂ the inhibitor would react in about 10^4.9 s, so a longer dose or a slightly lower barrier would leave some of it. On SiO₂ the inhibitor's own barrier is rough, as its top is no saddle. By rev-vdW-DF2 and optB88-vdW, on Cu(111) it doesn't stay.", "without the inhibitor": "By r²SCAN+rVV10, on Cu(111) the precursor binds by 1.9 eV and stays, and is assumed to be taken up at every collision, which is an upper limit, as any barrier on its way in is left out. On SiO₂ the precursor is taken up by reacting (O–H* + AlH₃(NMe₃) → O–AlH₂(NMe₃)* + H₂), at about 10^4 s⁻¹. Its calculated uptake is within tenfold on the two by all 3 methods. It's over 1 s⁻¹ on both by all 3 methods."}}}